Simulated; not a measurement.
{"formula": "C13H11CuN3O2S", "space_group": "P-1", "property": "refractive index and optical absorption", "method": {"name": "r²SCAN+rVV10 by independent particles, moved to HSE06's gap, without excitons, local fields, phonons or spin–orbit coupling", "program": "dft", "known_error": "We have no test on magnets, and in our tests on 54 other crystals with direct gaps over 1.2 eV, it missed the refractive index measured below the gap by 3% on average."}, "notes": ["In a magnet one shift for all transitions is crude, and those within an ion's own shell, which colour many such crystals, are missing. Local fields, which are strong in a molecule or a molecular ion, would lower the index most along its bonds, and can halve the birefringence, though they hardly changed a carbonate's.", "The onsets share the error of HSE06's gap. In our tests on nine magnetic oxides of copper, HSE06's gap was always wider than the measured one, by 1.4 eV on average.", "Coordinates of k are in the reciprocal axes of the conventional cell.", "The remaining notes are on the crystal's structure and ground state.", "r²SCAN binds monovalent Cu in oxides too weakly against divalent Cu and the metal, by about 0.1 eV for each Cu atom in our test against measurement. So it makes Cu₂O unstable against CuO and Cu, though the real one is stable.", "Without a U, the gap in r²SCAN+rVV10 of a compound with moments on an open d shell can be several times too narrow.", "r²SCAN+rVV10 can choose the wrong magnetic order, or give one to a crystal that really has none."], "caution": "The crystal's structure or ground state is in some doubt; see the notes after the results.", "structure": {"cell": {"a": 8.072, "b": 9.283, "c": 9.251, "alpha": 68.74, "beta": 72.22, "gamma": 79.79}, "sites": [["Cu", "2i", 0.0819, 0.3415, 0.0488], ["C", "2i", 0.0466, 0.8611, 0.2397], ["C", "2i", 0.0858, 0.1677, 0.6154], ["C", "2i", 0.0835, 0.0166, 0.1532], ["C", "2i", 0.1236, 0.8935, 0.6584], ["C", "2i", 0.1449, 0.7424, 0.178], ["C", "2i", 0.1703, 0.0446, 0.5658], ["C", "2i", 0.2191, 0.0533, 0.0079], ["C", "2i", 0.2768, 0.7775, 0.0402], ["C", "2i", 0.3192, 0.9341, 0.9524], ["C", "2i", 0.3536, 0.3744, 0.2356], ["C", "2i", 0.3811, 0.2435, 0.8026], ["C", "2i", 0.4599, 0.9784, 0.815], ["C", "2i", 0.4915, 0.1326, 0.7415], ["O", "2i", 0.1177, 0.5324, 0.8617], ["O", "2i", 0.184, 0.5876, 0.535], ["N", "2i", 0.0008, 0.8635, 0.7965], ["N", "2i", 0.2486, 0.2049, 0.9324], ["N", "2i", 0.2623, 0.3809, 0.1557], ["H", "2i", 0.1168, 0.2859, 0.5442], ["H", "2i", 0.114, 0.6234, 0.245], ["H", "2i", 0.1565, 0.5499, 0.6527], ["H", "2i", 0.1847, 0.7953, 0.6196], ["H", "2i", 0.2286, 0.5687, 0.849], ["H", "2i", 0.2729, 0.0633, 0.455], ["H", "2i", 0.2731, 0.5142, 0.4986], ["H", "2i", 0.3537, 0.6861, -0.0035], ["H", "2i", 0.4031, 0.3658, 0.7469], ["H", "2i", 0.3994, 0.828, 0.3622], ["H", "2i", 0.4578, 0.1109, 0.2285], ["S", "2i", 0.4825, 0.3604, 0.3465]], "relaxed_in": "r²SCAN+rVV10", "starting_structure": "a measured one from the Crystallography Open Database"}, "values": {"refractive_index_at_long_wavelengths": 1.87, "electronic_permittivity": 3.5, "refractive_index_at_589_nm": 1.93, "refractive_index_at_589_nm_by_polarisation": {"at 33° from a": 1.73, "at 12° from b": 1.94, "at 52° from c": 2.1}, "birefringence_at_long_wavelengths": 0.318, "birefringence_at_589_nm": 0.368, "abbe_number": 20, "onset_of_direct_absorption_at_1_per_μm_eV": 3.71, "onset_above_band_gap_eV": 0.32, "onset_of_direct_absorption_at_10_per_μm_eV": 4.36, "direct_absorption_at_589_nm_per_μm": 0, "efficiency_of_an_ideal_solar_cell_0.5_μm_thick_by_direct_absorption_percent": 0.6}, "ground_state": {"method": "r²SCAN+rVV10", "program": "dft", "energy_above_hull_meV_per_atom": 207, "magnetic_order": "ferromagnetic", "kind_of_order_is_decided_in_this_method": false}, "notes_on_the_results": {"notes": ["Every transition is moved up by 1.65 eV, which makes the least direct gap 3.43 eV, as in HSE06. The band gap in HSE06 is 3.39 eV, and without a phonon or the flip of a spin nothing is absorbed between the two.", "The transition across r²SCAN+rVV10's least direct gap, at a point near k = (0.51, 0.42, 0.21), is forbidden or nearly so: its Kane energy 2|p|²/m is under 0.01 eV. The first transition at that point whose mean Kane energy is 1 eV or more lies 1.86 eV higher.", "Some polarisation reaches 1 per μm at 3.56 eV, and at 4.02 eV all of them do, a spread of 0.46 eV. The first polarisation lies at 19° from a and the last at 47° from c, 50° apart. In between, the strongest absorption falls back to 0.57 per μm, at 3.62 eV.", "Up to 10 eV, the mean ε₂, smoothed by 0.1 eV, has peaks of 5.5 at 5.7 eV, 4.9 at 7.4 eV and 1.9 at 8.9 eV.", "The remaining notes are on the crystal's structure and ground state.", "Its volume ends 6% smaller than in the measured structure from which it began. The calculation leaves out thermal and zero-point expansion.", "The magnetic order is undecided, since the lowest states are too close to rank with confidence."]}, "run_times": {"this_property": ["HSE06 single point with band energies (62 atoms, 12 k-points, bands at 7 k-points, spin-polarised): 1.8 min on 32 vCPUs (Intel Xeon).", "r²SCAN+rVV10 single point with independent-particle optics (62 atoms, 64 k-points, 265 bands, k·p interpolation between the k-points, spin-polarised): 5.2 min on 16 vCPUs (Intel Xeon).", "r²SCAN+rVV10 single point with independent-particle optics (62 atoms, 64 k-points, 1 k-point for the optics, 80 empty bands, spin-polarised): 5.4 min on 16 vCPUs (Intel Xeon).", "Together these used 3.8 vCPU-hours."]}}